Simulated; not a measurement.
{"formula": "Rb2MnCl2F4", "space_group": "I4/mmm", "property": "orbital make-up of the electronic states", "method": {"name": "r²SCAN+U (U = 1.7 eV on Mn), with Löwdin's projections of the states", "program": "our DFT code", "known_error": "In our tests on eleven compounds of Cr to Ni, VASP's U, which acts on other orbitals than our DFT code's, gave the d states 1 to 9 points more of the valence edge, in one made the lowest empty state another band's, and moved the d states' centre up by up to 0.4 eV and the anion's p down by up to 0.6 in the five where those were compared, while another choice of orbitals often changes a share by 10 to 60% of itself."}, "notes": ["Our DFT code projects the states on free atoms' orbitals, made orthogonal by Löwdin's method, and our own script averages over energy, so counts and shares are approximate.", "A shell's centre is the mean energy of the middle 80% of its filled states, over all its element's atoms, and its marks are the means around their 10% and 90% points. Its count includes its share of the bonds, so a formally empty shell has one too.", "What a shell has below the lowest energy that is counted, as in the 2s bands of N, O and F, is left out, so its count can be short.", "Energies are from the valence-band top, and states are counted down to −12 eV, or −17 for Rb 4p. A shell may have gaps between its marks, so its centre is a mean and needn't be a level. Weight in a distant band can pull a mark far out, and the centre too.", "The U lowers the filled states of the shell that it acts on and raises the empty ones, so these figures depend on its size.", "The shares of the highest filled and the lowest empty state are means over any states that are degenerate with them. Those within 0.3 eV can differ, since a flatter band nearby can outweigh that state.", "The rest of the states lies in shells that aren't named, such as most elements' outer s, or in no orbital, as between the atoms. Most metals' empty p shells aren't projected on, so their neighbours' counts and shares take in part of that weight.", "These states are calculated without spin–orbit coupling, which would split Rb 4p.", "The remaining notes are on the crystal's structure and ground state.", "In our tests on five chlorides and bromides, the gap in r²SCAN with a U was up to 1.5 eV too narrow. We have tested no fluoride, whose gap may be several eV too narrow.", "r²SCAN+U can choose the wrong magnetic order, or give one to a crystal that really has none."], "values": {"filled_shells": {"Rb 4p": {"electrons_per_atom": 6.0, "centre_eV": -7.88, "lower_mark_eV": -8.0, "upper_mark_eV": -7.8}, "Mn 3d": {"electrons_per_atom": 4.7, "centre_eV": -3.68, "lower_mark_eV": -5.0, "upper_mark_eV": -1.2}, "Cl 3p": {"electrons_per_atom": 5.5, "centre_eV": -0.76, "lower_mark_eV": -2.9, "upper_mark_eV": -0.2}, "F 2p": {"electrons_per_atom": 5.6, "centre_eV": -2.64, "lower_mark_eV": -4.5, "upper_mark_eV": -1.2}}, "shares_within_0.3_eV_of_the_valence_band_top_percent": {"Cl 3p": 86, "F 2p": 11, "Mn 3d": 1, "the rest": 1}, "shares_within_0.3_eV_of_the_conduction_band_bottom_percent": {"Mn 3d": 44, "Cl 3p": 40, "F 2p": 13, "the rest": 3}, "shares_of_the_highest_filled_state_percent": {"Cl 3p": 85, "F 2p": 14, "the rest": 1}, "shares_of_the_lowest_empty_state_percent": {"Mn 3d": 47, "Cl 3p": 38, "F 2p": 11, "the rest": 3}}, "structure": {"cell": {"a": 6.646, "c": 8.154}, "sites": [["Rb", "4d", 0, 0.5, 0.25], ["Mn", "2a", 0, 0, 0], ["Cl", "4e", 0, 0, 0.2809], ["F", "8h", 0.193, 0.193, 0]], "relaxed_in": "r²SCAN+U (U = 1.7 eV on Mn)", "starting_structure": "a calculated one, made by putting other elements into a structure from the Materials Project or the Crystallography Open Database and relaxing it with the learned potential PET-OMat"}, "ground_state": {"method": "r²SCAN+U", "program": "our DFT code", "energy_above_hull_meV_per_atom": 23, "magnetic_order": "antiferromagnetic"}, "notes_on_the_results": {"notes": ["The highest energy at which Rb 4p holds most of the states is −7.72 eV, and the next band begins 2.50 eV above that."]}, "run_times": {"this_property": ["Our DFT code, r²SCAN+U single point with density of states (18 atoms, 75 k-points, 600-point k-mesh for the density of states, spin-polarised): 84 s on 16 vCPUs (Intel Xeon)."]}}